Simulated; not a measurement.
{"formula": "Zr2Ir2Al", "space_group": "Immm", "property": "orbital make-up of the electronic states", "method": {"name": "r²SCAN, with Löwdin's projections of the states", "program": "our DFT code", "known_error": "In our tests on 61 crystals, our DFT code and VASP agreed within 0.05 eV on a centre and 1 point on a share nine times in ten, but another choice of orbitals often changes a share by 10 to 60% of itself, and typically moves a centre by 0.1 eV, or by 0.3 for an early metal's d and 0.7 for a metal's p."}, "notes": ["Our DFT code projects the states on free atoms' orbitals, made orthogonal by Löwdin's method, and our own script averages over energy, so counts and shares are approximate.", "A shell's centre is the mean energy of the middle 80% of its filled states, over all its element's atoms, and its marks are the means around their 10% and 90% points. Its count includes its share of the bonds, so a formally empty shell has one too.", "Energies are from the Fermi level, and states are counted down to −12 eV, or −17 for Zr 4d and Al 3p. A shell may have gaps between its marks, so its centre is a mean and needn't be a level. Weight in a distant band can pull a mark far out, and the centre too.", "Densities of states are of both spins, and are converged to about 5%, except beside narrow peaks and in dips. Those at the Fermi level are averaged over about 0.1 eV, so beside a steep edge they take in its tail.", "The rest of the states lies in shells that aren't named, such as most elements' outer s, or in no orbital, as between the atoms. Most metals' empty p shells aren't projected on, so their neighbours' counts and shares take in part of that weight.", "These states are calculated without spin–orbit coupling, which would split Ir 5d."], "values": {"filled_shells": {"Zr 4d": {"electrons_per_atom": 2.9, "centre_eV": -2.6, "lower_mark_eV": -5.2, "upper_mark_eV": -0.3}, "Ir 5d": {"electrons_per_atom": 8.0, "centre_eV": -3.27, "lower_mark_eV": -4.9, "upper_mark_eV": -1.4}, "Al 3p": {"electrons_per_atom": 2.3, "centre_eV": -3.54, "lower_mark_eV": -6.1, "upper_mark_eV": -0.6}}, "states_at_the_fermi_level_per_eV_per_atom": 0.69, "mean_states_per_eV_per_atom_in_ranges_from_the_fermi_level": {"−1.5 to 0 eV": 0.66, "−0.3 to 0 eV": 0.83, "0 to 0.3 eV": 0.6, "0 to 1.5 eV": 0.7}, "shares_at_the_fermi_level_percent": {"Zr 4d": 57, "Ir 5d": 19, "Al 3p": 12, "the rest": 12}, "states_at_the_fermi_level_per_eV_per_atom_of_its_element": {"Zr 4d": 0.98, "Ir 5d": 0.33, "Al 3p": 0.41}}, "structure": {"cell": {"a": 4.122, "b": 5.58, "c": 7.852}, "sites": [["Zr", "4i", 0, 0, 0.3008], ["Ir", "4g", 0, 0.2609, 0], ["Al", "2b", 0, 0.5, 0.5]], "relaxed_in": "r²SCAN", "starting_structure": "a calculated one from the Alexandria database"}, "ground_state": {"method": "r²SCAN", "program": "our DFT code", "energy_above_hull_meV_per_atom": 53, "magnetic_order": "none"}, "notes_on_the_results": {"notes": ["Within 1.5 eV of the Fermi level the density of states, per eV and atom and averaged over about 0.1 eV, is highest (0.86) at −0.15 eV. Within 1.5 eV of the Fermi level it is lowest (0.51) at −0.80 eV."]}, "run_times": {"this_property": ["Our DFT code, r²SCAN single point with density of states (5 atoms, 11×11×11 k-mesh, 20×20×20 k-mesh for the density of states): 20 s on 16 vCPUs (AMD EPYC)."]}}